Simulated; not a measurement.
{"formula": "SrPd12P6", "space_group": "R-3m", "property": "plasma frequency and Fermi velocity", "method": {"name": "r²SCAN", "program": "The DFT code and BoltzTraP2 26.3.1", "known_error": "In our tests on 28 metals, its plasma frequencies missed the measured ones by 13% in the median and were mostly too high, most of all in the magnets Fe and FeSn, at 1.7 and 2.6 times the measured."}, "notes": ["BoltzTraP2 interpolated the bands from 595 irreducible k-points. The sums over the Fermi surface are at 300 K, without spin–orbit coupling. The plasma frequency is Drude's, unscreened. All electrons are taken to have one mean free path λ, which isn't calculated. Correlations that make electrons heavier are left out."], "values": {"plasma_frequency_eV": 1.93, "rms_fermi_velocity_1e5_m_per_s": 1.98, "resistivity_times_mean_free_path_1e-16_ohm_m2": 30.1, "lowest_plasma_frequency_eV": 1.87, "highest_plasma_frequency_eV": 2.04, "resistivity_times_mean_free_path_along_best_axis_1e-16_ohm_m2": 28.4, "resistivity_times_mean_free_path_along_worst_axis_1e-16_ohm_m2": 31.0}, "structure": {"cell": {"a": 10.976, "c": 8.907}, "sites": [["Sr", "3a", 0, 0, 0], ["Pd", "18g", 0.3723, 0, 0.5], ["Pd", "18h", 0.091, 0.909, 0.3641], ["P", "18h", 0.1441, 0.8559, 0.6225]], "relaxed_in": "r²SCAN", "starting_structure": "a calculated one from the Alexandria database"}, "ground_state": {"method": "r²SCAN", "program": "dft", "energy_above_hull_meV_per_atom": 73, "magnetic_order": "none"}, "notes_on_the_results": {"notes": ["The plasma frequency is 1.87 eV in the ab plane and 2.04 along c, with a root mean square of 1.93. On their own k-mesh, these sums have 0.60 states per eV and atom at the Fermi level.", "The resistivity times λ is 31.0 × 10⁻¹⁶ Ω m² in the ab plane and 28.4 along c, with a harmonic mean of 30.1."]}, "run_times": {"this_property": ["r²SCAN single point with band energies, 7 runs (19 atoms, 180 k-points): from 13 s (bands at 40 k-points) to 77 s (bands at 595 k-points) on 16 vCPUs (Intel Xeon), summing to 4.7 min.", "BoltzTraP2, band interpolation and Boltzmann transport, 4 runs (19 atoms, 7 bands): from 2 s (40 irreducible k-points) to 3 s (595 irreducible k-points) on 4 vCPUs (AMD EPYC), summing to 9 s.", "Together these used 76 vCPU-minutes."]}}